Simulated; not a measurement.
{"formula": "Sr3AuSn3", "space_group": "C2/m", "property": "surface energy and work function", "of": {"face": "(0 1 0)", "termination": "Sr3AuSn3, with Sr3AuSn3 at 2.46 Å beneath it as cut"}, "method": {"name": "r²SCAN on a slab", "program": "dft", "known_error": "In our r²SCAN tests, work functions were 0.2 eV too low on average and up to 0.7 (37 faces of 16 crystals), and five elements' mean surface energies within 21% of measurement; compounds' are untested."}, "notes": ["The surface stress is rough: in our test on one face of a metal, it went from 0.8 to 1.9 N/m with the mesh and the thickness.", "The cut breaks 18.0 Sr–Sn (3.37 to 3.72 Å), 4.5 Sr–Au (3.47 to 3.49 Å), 4.5 Sr–Sr (4.27 to 4.33 Å) and 2.3 Au–Sn (2.83 Å) bonds per nm², for the two new faces together.", "The slab is bare and stoichiometric. A learned potential (PET-OMat) chose its cut and starting positions, from which r²SCAN relaxed it. A reconstruction may have been missed, and no other thickness was tried.", "The values leave out spin–orbit coupling."], "structure": {"cell": {"a": 11.806, "b": 4.917, "c": 16.062, "beta": 110.65}, "sites": [["Sr", "4i", 0.0453, 0, 0.3858], ["Sr", "4i", 0.0975, 0, 0.9203], ["Sr", "4i", 0.2477, 0, 0.2343], ["Au", "4i", 0.2437, 0, 0.611], ["Sn", "4i", 0.3652, 0, 0.4614], ["Sn", "4i", 0.3867, 0, 0.9232], ["Sn", "4i", 0.4591, 0, 0.7655]], "relaxed_in": "r²SCAN", "starting_structure": "a calculated one from the Alexandria database", "slab": {"atoms": 70, "thickness_A": 12.3, "surface_cell": {"a": 11.81, "b": 16.06, "gamma": 110.7}}}, "values": {"surface_energy_J_per_m2": 0.85, "work_function_eV": 3.32, "tensile_surface_stress_averaged_over_directions_N_per_m": 0.2, "outer_atoms_move_out_from_slab_middle_A": {"Sr": {"least": -0.12, "greatest": 0.03}, "Sn": 0.05, "Au": -0.38}}, "ground_state": {"method": "r²SCAN", "program": "dft", "energy_above_hull_meV_per_atom": 12, "magnetic_order": "none"}, "run_times": {"this_property": ["The learned potential PET-OMat, first guess at the structure, which DFT may not use (14 atoms): 10 s on 4 vCPUs (AMD EPYC).", "The learned potential PET-OMat, screening and relaxations of candidate slabs, 3 runs (at most 112 atoms): from 32 s (1 face) to 5.1 min (16 faces) on 16 vCPUs, summing to 6.3 min.", "r²SCAN relaxation in a fixed cell, 3 runs (cell with vacuum, 6 steps): from 41 s (14 atoms, 64 k-points) to 3.1 min (70 atoms, 12 k-points) on 16 vCPUs (Intel Xeon), summing to 5.3 min.", "r²SCAN single point, 6 runs: from 20 s (14 atoms, 121 k-points, cell with vacuum) to 3.1 min (70 atoms, 20 k-points, cell with vacuum) on 16 vCPUs, summing to 11 min.", "Together these used 6.1 vCPU-hours.", "These runs were for 3 cuts of its faces together."]}}